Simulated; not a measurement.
{"title": "PF₃ breaking the Si–O back bond of (*O)₂SiF₂, on amorphous SiO₂ with 4.1 OH per nm² (after 1 HF), at site 1", "sort": "cleavage of a back bond", "process": "chemical etching, by neutral molecules or atoms in a vacuum, with no ions, light or solvent", "equation": "(*O)₂SiF₂ + PF₃(g) → (*O)SiF₃ + *OPF₂", "notation": "A star marks an atom that is bound to the rest of the solid, a dot a dangling bond, and (g) one molecule or atom in the gas.", "surface": "amorphous SiO₂ with 4.1 OH per nm². On the reacting Si atom, F took the place of OH. The surface had already been through (*O)₃SiF + HF(g) → (*O)₂SiF₂ + *OH. Each earlier step gave the lowest such product that a search found, whatever its barrier. The values are those of this slab's site 1 alone, and a glass's other sites can differ widely, even with the same formula.", "molecules": ["PF₃, phosphorus trifluoride"], "series": [{"series": "A molecule breaks one of a surface atom's bonds (the proton's relay: none; the surface: amorphous SiO₂ with 4.1 OH per nm²; the site: 1; the bond: to *O (a back bond); the atom's end groups: F₂; the atom's bonds to the solid: 2; the earlier steps: 1 × HF)", "what_changes": "the etchant", "here": "PF₃"}, {"series": "A molecule breaks one of a surface atom's bonds (the etchant: PF₃; the proton's relay: none; the atom's end groups: F₂; the atom's bonds to the solid: 2; the earlier steps: 1 × HF; the kind of bond: one to the solid)", "what_changes": "the surface and its site", "here": "amorphous SiO₂ with 4.1 OH per nm²; site 1; (*O)₂SiF₂; bond to *O (a back bond)"}, {"series": "A molecule breaks one of a surface atom's bonds (the etchant: PF₃; the proton's relay: none; the surface: amorphous SiO₂ with 4.1 OH per nm²; the site: 1; the atom's end groups at first: F; the kind of bond: one to the solid; the earlier steps' gas: HF)", "what_changes": "the number of earlier steps on that atom", "here": "1, (*O)₂SiF₂, bond to *O (a back bond)"}], "method": {"slab": "The slab was cut from a glass that the learned potential PET-MAD-S 1.6 quenched from the melt, and that r²SCAN+rVV10 relaxed to zero stress. Its lower part is held, and the cut bonds there are capped with H or OH. That potential chose which silanols to condense, and annealed the top, and r²SCAN+rVV10 then chose among several forms. For this record DFT relaxed all but the 34 held atoms of the slab's 102 (Si₂₉H₁₂O₅₉F₂), in a periodic cell of 12.05 by 12.04 Å at 91° (1.45 nm²) that is 25 Å high. The cell's sides and the held atoms' places were set beforehand, with our DFT code, another plane-wave PAW code.", "dft": "Plane-wave PAW DFT in VASP 6.6.1, with a cutoff of 500 eV, the Γ point alone, Gaussian smearing of 0.01 eV and a dipole correction. Each gas is one molecule in a box, at the same cutoff. The PAW datasets are VASP's F_GW_new, H_GW, O_GW_new, P_h and Si, whose projectors are applied in real space on slabs. Structures were converged on r²SCAN+rVV10's own forces, to 0.03 eV/Å unless a doubt says otherwise, by our optimiser, in which a learned potential only chooses the next point. Each energy is then a single point from a fresh start, with its total moment held at a whole number. Where a closed shell on a slab had orbitals that polarise easily, or a narrow gap, a start with opposed moments was tried too, and a triplet if that won, if the gap was narrow or, in r²SCAN+rVV10, if one atom had filled and empty levels close together. A molecule with a small gap was tried at other total moments. Other methods began from r²SCAN+rVV10's moments, and on a slab kept an open shell's total. The lowest state is given, and that search can miss a lower one. The values in HSE06-D3(BJ), rev-vdW-DF2 and RPBE are such single points on r²SCAN+rVV10's structures, and not those methods' own minima or saddles. RPBE has no dispersion term, so can put a state that dispersion binds, as it does a large adsorbed molecule, far too high. Short launches in RPBE start each run, seed its spins, and print the charges of r²SCAN+rVV10's orbitals, which they then hold still. Their energies and forces, of which VASP can warn, aren't used. HSE06's exact exchange is on VASP's coarser grid (PRECFOCK = Fast), which by an estimate puts about 1% of such cases off by 0.02 to 0.05 eV, or over 10% of a small value.", "search": "Paths were searched with the potential PET-MAD (PET-MAD-S 1.6, learned from r²SCAN without spin), with D3(BJ) added. From 2 choices of reacting atoms it relaxed 179 poses with the bonds half made, tried to climb from 29 of them to saddles, and drove the bonds from 16 other starts, and found 23 paths, repeats included. 4 of the lowest paths were then tried in DFT. The record gives one that runs downhill from the gas if there is one, and otherwise the lowest, preferring those without side reactions. Each saddle has a negative curvature in DFT, and was followed down on both sides. A lower path, or another reaction altogether, may exist. Any barrier between the gas and the path's start wasn't searched for in DFT. Beside those counts, a second search from 40 new starts, with another learned potential, offered DFT no further path. The lowest product was also sought by a second search, from new starts.", "clusters": "A value “on a cluster” is the slab's in HSE06-D3(BJ), plus the named method's less HSE06-D3(BJ)'s on H4F5O2PSi2, which is cut from each structure around the reacting atoms, with H on its 4 cut bonds. A gas is its own cluster. Those runs are PySCF's, all-electron and scalar-relativistic (X2C), with density fitting and no counterpoise correction. The functionals are in x2c-TZVPPall with added diffuse functions, and the VV10 and rVV10 terms are evaluated on densities that were converged without them. CCSD(T) is on restricted Hartree–Fock orbitals in x2c-TZVPPall, with a frozen core, and without the empty natural orbitals that MP2 and HSE06 hardly fill. MP2 adds those orbitals and the step to x2c-QZVPPall with diffuse functions, without extrapolating. Whatever the cluster leaves out, such as most of a molecule's binding by dispersion, stays the hybrid's. As a test of the cut, the change from r²SCAN+rVV10 to HSE06-D3(BJ) in the barrier differs by 0.03 eV between cluster and slab, or 2% of that value. In six steps of deposition, ωB97M-V's values on a cluster lay a mean 0.07 eV (6%) from its values on the whole slab in our DFT code, mostly binding more, and 0.19 eV (25%) for one adsorption.", "zero_point_terms": "They are harmonic, from the vibrations of 10 atoms at and around the reacting bonds, with all the others held. DFT's are from central differences of 0.03 Å, which soften the turning of an X–H, so that a free H₂'s or HF's reads up to about 200i cm⁻¹. "}, "known_errors": ["Where 17 saddles from the same search were set against experiments, mostly for small molecules on silicon and metals, r²SCAN+rVV10's energy from the gas was off by 0.38 eV on average (70% of their mean size), and too low in 16. Against seven measured activation energies of eliminations from silanes, halodisilanes and germanes in the gas, r²SCAN+rVV10 with zero-point terms was off by 0.18 eV on average (8%), and missed our mark on the changes between like reactions (0.28 eV off, or about 100% of their mean size). On those molecules ωB97M-V (7%) and CCSD(T) (5%) met our marks. The highest step of one atom's removal didn't predict the measured activation energies of eight whole etches of Si and SiO₂, and missed our mark. Three of those, all by halogens or their atoms, had a stage for which no path to a stable product was found, and the other five were off by 0.8 eV on average (about 80%). These checks, and any counts of repeated searches, are from calculations in our DFT code, another code. The quickest 26 of 28 steps that were searched afresh in both codes had the same sort of outcome, though in one a search found only a part of the path. Their r²SCAN+rVV10 barriers and other energies differed by a mean 0.018 eV (under 2%), and by at most 0.05 eV but for two reaction energies (0.13 and 0.28 eV), whose searches probably found different products. The other 2 weren't compared.", "In a random 44 steps with a whole barrier, a harder search from another seed moved that by a mean 0.04 eV (3%), and lowered no highest saddle by over 0.05 eV, but in two it found only a barrier 0.3 or 0.5 eV (5 or 48%) higher. Of eight with a partial or stray path, it lowered one by 1.05 eV (75% of those barriers' mean). Of 11 with no barrier, it gave a saddle in one. ", "Energies are electronic ones, extrapolated to no smearing, with no zero-point, thermal or entropy terms and no spin–orbit coupling. They hold for this slab and coverage, and the slab's size wasn't varied for this case.", "A surface that earlier steps prepared may not be in its lowest form. "], "doubts": ["This is one patch of 1.5 nm² of one glass, whose sites differ from each other and from other patches'. It has strained small rings, and hollows about 5 Å deep."], "reacting_bonds": {"mechanism_searched": "The reacting Si atom gains F, and the O atom from which it parts gains PF₂.", "site_and_mechanism": "directly", "bonds_to_form": ["Si74–F104", "O77–P103"], "bonds_to_break": ["F104–P103", "Si74–O77"]}, "outcome": "One saddle was found on the path.", "values": [{"quantity": "barrier", "definition": "The energy of the saddle less that of the adsorbed complex. The path itself starts 0.05 eV above the latter, and no barrier between those two was calculated.", "eV": {"r²SCAN+rVV10": 1.96, "CCSD(T) on a cluster": 2.3, "HSE06-D3(BJ)": 2.2, "rev-vdW-DF2": 1.89, "RPBE": 2.3, "ωB97M-V on a cluster": 2.13}, "agreement": "The slab's 3 methods with dispersion span 0.31 eV, or 16% of r²SCAN+rVV10's value.", "zero_point_term_to_add_eV": {"r²SCAN+rVV10": -0.01}}, {"quantity": "saddle's energy from the gas", "definition": "The energy of the saddle less that of the reactants apart. It's negative where the saddle lies below the gas's level.", "eV": {"r²SCAN+rVV10": 1.41, "CCSD(T) on a cluster": 1.74, "HSE06-D3(BJ)": 1.62, "rev-vdW-DF2": 1.37, "RPBE": 2.38, "ωB97M-V on a cluster": 1.55}, "agreement": "The slab's 3 methods with dispersion agree on the sign, and span 0.25 eV, or 18% of r²SCAN+rVV10's value. RPBE, without dispersion, has the same sign as r²SCAN+rVV10.", "zero_point_term_to_add_eV": {"r²SCAN+rVV10": 0.01}}, {"quantity": "reverse barrier", "definition": "The energy of the saddle less that of the path's end.", "eV": {"r²SCAN+rVV10": 1.71, "CCSD(T) on a cluster": 2.0, "HSE06-D3(BJ)": 1.88, "rev-vdW-DF2": 1.6, "RPBE": 2.2, "ωB97M-V on a cluster": 1.79}, "agreement": "The slab's 3 methods with dispersion span 0.28 eV, or 16% of r²SCAN+rVV10's value.", "zero_point_term_to_add_eV": {"r²SCAN+rVV10": -0.01}}, {"quantity": "largest rise", "definition": "Each method's own largest rise from one state to a later one, between the reactants and the products, among the states that it calculated. In r²SCAN+rVV10 it's from the adsorbed complex to the saddle.", "eV": {"r²SCAN+rVV10": 1.96, "CCSD(T) on a cluster": 2.3, "HSE06-D3(BJ)": 2.2, "rev-vdW-DF2": 1.89, "RPBE": 2.38, "ωB97M-V on a cluster": 2.13}, "agreement": "The slab's 3 methods with dispersion span 0.31 eV, or 16% of r²SCAN+rVV10's value.", "zero_point_term_to_add_eV": {"r²SCAN+rVV10": -0.01}}, {"quantity": "adsorption energy", "definition": "The energy of the adsorbed complex less that of the reactants apart. It's negative where the gas binds, before it reacts. Only places near the reacting sites were searched.", "eV": {"r²SCAN+rVV10": -0.56, "CCSD(T) on a cluster": -0.56, "HSE06-D3(BJ)": -0.58, "rev-vdW-DF2": -0.52, "RPBE": 0.08, "ωB97M-V on a cluster": -0.57}, "agreement": "The slab's 3 methods with dispersion agree on the sign, and span 0.06 eV, or 11% of r²SCAN+rVV10's value. RPBE, without dispersion, has the opposite sign to r²SCAN+rVV10.", "zero_point_term_to_add_eV": {"r²SCAN+rVV10": 0.02}}, {"quantity": "reaction energy", "definition": "The energy of the path's end less that of the reactants apart. It's negative where the step releases energy. The product is the minimum in which this path ends, and may not be the lowest.", "eV": {"r²SCAN+rVV10": -0.3, "CCSD(T) on a cluster": -0.26, "HSE06-D3(BJ)": -0.25, "rev-vdW-DF2": -0.22, "RPBE": 0.18, "ωB97M-V on a cluster": -0.24}, "agreement": "The slab's 3 methods with dispersion agree on the sign, and span 0.08 eV, or 27% of r²SCAN+rVV10's value. RPBE, without dispersion, has the opposite sign to r²SCAN+rVV10.", "zero_point_term_to_add_eV": {"r²SCAN+rVV10": 0.02}}, {"quantity": "reaction energy to the lowest product found", "definition": "The same equation's energy, to the lowest product of a separate search over sites and conformers, which a learned potential proposed and DFT relaxed. No path to that product was calculated. This case's series take this value. Its route or site: directly. In it Si74 is bonded to F100, F101, F104 and O77; O78 is bonded to P103 and Si71; P103 is bonded to F106, F105 and O78; F104 is bonded to Si74.", "eV": {"r²SCAN+rVV10": -0.35, "HSE06-D3(BJ)": -0.31, "rev-vdW-DF2": -0.26, "RPBE": 0.2}, "agreement": "The slab's 3 methods with dispersion agree on the sign, and span 0.09 eV, or 26% of r²SCAN+rVV10's value. RPBE, without dispersion, has the opposite sign to r²SCAN+rVV10."}], "rate_constants": {"about": "log₁₀ of rates in s⁻¹ over one saddle at one site, by harmonic transition-state theory. Each takes its method's energies, and r²SCAN+rVV10's quantum vibrations of the atoms that the zero-point terms cover, with those under 50 cm⁻¹ raised to that. The spread is that of the methods with dispersion. It isn't the whole error, since tunnelling, other paths, anharmonic motion and the other atoms' entropy are left out. None is given where a barrier is too low for the theory, or from a molecule that the method binds by under 3kT. They haven't been checked against measurements, and aren't rates of growth or etching.", "tables": [{"of": "From the gas over the saddle. It's for a free site and an ideal gas at 1 Torr, and holds while adsorbed molecules mostly desorb again. None is given where they would mostly fill the site.", "rates": [{"celsius": 25, "log10_per_second": {"r²SCAN+rVV10": -23.8, "CCSD(T) on a cluster": -29.5, "HSE06-D3(BJ)": -27.5, "rev-vdW-DF2": -23.2, "RPBE": -40.3, "ωB97M-V on a cluster": -26.3}, "spread_in_decades": 6.3}, {"celsius": 250, "log10_per_second": {"r²SCAN+rVV10": -13.3, "CCSD(T) on a cluster": -16.5, "HSE06-D3(BJ)": -15.4, "rev-vdW-DF2": -13.0, "RPBE": -22.7, "ωB97M-V on a cluster": -14.7}, "spread_in_decades": 3.5}, {"celsius": 600, "log10_per_second": {"r²SCAN+rVV10": -7.5, "CCSD(T) on a cluster": -9.4, "HSE06-D3(BJ)": -8.7, "rev-vdW-DF2": -7.3, "RPBE": -13.1, "ωB97M-V on a cluster": -8.3}, "spread_in_decades": 2.1}]}, {"of": "From the adsorbed complex over the saddle. The molecule can desorb instead, so this doesn't rank gases by how readily they react.", "rates": [{"celsius": 25, "log10_per_second": {"r²SCAN+rVV10": -21.7, "CCSD(T) on a cluster": -27.4, "HSE06-D3(BJ)": -25.8, "rev-vdW-DF2": -20.5, "RPBE": null, "ωB97M-V on a cluster": -24.5}, "spread_in_decades": 6.9}, {"celsius": 250, "log10_per_second": {"r²SCAN+rVV10": -7.6, "CCSD(T) on a cluster": -10.8, "HSE06-D3(BJ)": -9.9, "rev-vdW-DF2": -6.9, "RPBE": null, "ωB97M-V on a cluster": -9.2}, "spread_in_decades": 3.9}, {"celsius": 600, "log10_per_second": {"r²SCAN+rVV10": -0.1, "CCSD(T) on a cluster": -2.0, "HSE06-D3(BJ)": -1.5, "rev-vdW-DF2": 0.3, "RPBE": null, "ωB97M-V on a cluster": -1.0}, "spread_in_decades": 2.3}]}, {"of": "Backwards from the path's end over the saddle.", "rates": [{"celsius": 25, "log10_per_second": {"r²SCAN+rVV10": -17.0, "CCSD(T) on a cluster": -22.0, "HSE06-D3(BJ)": -20.0, "rev-vdW-DF2": -15.2, "RPBE": -25.4, "ωB97M-V on a cluster": -18.4}, "spread_in_decades": 6.8}, {"celsius": 250, "log10_per_second": {"r²SCAN+rVV10": -4.8, "CCSD(T) on a cluster": -7.6, "HSE06-D3(BJ)": -6.5, "rev-vdW-DF2": -3.7, "RPBE": -9.6, "ωB97M-V on a cluster": -5.6}, "spread_in_decades": 3.9}, {"celsius": 600, "log10_per_second": {"r²SCAN+rVV10": 1.7, "CCSD(T) on a cluster": 0.0, "HSE06-D3(BJ)": 0.7, "rev-vdW-DF2": 2.4, "RPBE": -1.1, "ωB97M-V on a cluster": 1.2}, "spread_in_decades": 2.4}]}]}, "states": {"about": "All of these are r²SCAN+rVV10's, unless a key names another method. An atom's number is its place in the cell, and a bonded neighbour is any atom within about 1.3 times the sum of the covalent radii, which at a saddle can be a mere contact. Energies count from the surface before the step, with any arriving gas far away. An imaginary wavenumber is from DFT's curvature along a direction that the optimiser's model gave, so its size is roughly a lower limit. A slab's gap and edges are those of the whole thin slab at its k-points, surface states and underside included, so they aren't the material's own. Where a molecule has no bound empty level, its LUMO is a state of its box. The dipole is the whole cell's, and is positive where its positive end is on top. Bader's charges are from VASP's smooth valence density, in basins that critic2 found, and in tests lay up to 0.23 e from those of our DFT code (about 6% of Si's, and 10% of H's). ", "in_order": [{"state": "the surface before the step", "is": "a minimum", "lengths_Å": {"Si74–O77": 1.61}, "bonded_neighbours_Å": {"Si74": "F100 1.57, F101 1.58, O78 1.60, O77 1.61", "O77": "Si74 1.61, Si69 1.62"}, "bader_charges_e": {"Si74": 3.27, "O77": -1.62}, "gap_eV": {"r²SCAN+rVV10": 6.33, "HSE06-D3(BJ)": 7.42}, "band_edges_from_the_vacuum_eV": {"r²SCAN+rVV10": {"highest_filled": -8.03, "lowest_empty": -1.7}, "HSE06-D3(BJ)": {"highest_filled": -8.96, "lowest_empty": -1.54}}, "dipole_e_Å": -0.29, "angles_deg": {"Si74–O77–Si69": 133}}, {"state": "the arriving gas", "is": "a molecule of PF₃", "lengths_Å": {"F104–P103": 1.57}, "bonded_neighbours_Å": {"P103": "F104 1.57, F105 1.57, F106 1.57", "F104": "P103 1.57"}, "bader_charges_e": {"P103": 2.4, "F104": -0.8}, "homo_lumo_gap_eV": {"r²SCAN+rVV10": 7.1, "HSE06-D3(BJ)": 8.04}}, {"state": "the adsorbed complex", "is": "a minimum off the path, the lowest that was found with the gas whole, which may lie at another site", "energy_eV": -0.56, "lengths_Å": {"F104–P103": 1.57, "P103–O63": 2.85, "F105–H95": 2.11}, "bonded_neighbours_Å": {"O63": "H102 0.98, Si48 1.61", "H95": "O94 0.97", "P103": "F104 1.57, F106 1.59, F105 1.60", "F104": "P103 1.57", "F105": "P103 1.60"}, "bader_charges_e": {"O63": -1.48, "H95": 0.69, "P103": 2.4, "F104": -0.8, "F105": -0.81, "sum over the atoms from the gas": -0.02}, "gap_eV": {"r²SCAN+rVV10": 6.3, "HSE06-D3(BJ)": 7.23}, "dipole_e_Å": -0.34}, {"state": "the path's start", "is": "a minimum", "energy_eV": -0.51, "lengths_Å": {"Si74–F104": 3.62, "O77–P103": 3.54, "F104–P103": 1.58, "Si74–O77": 1.61}}, {"state": "the saddle", "is": "a saddle", "energy_eV": 1.41, "lengths_Å": {"Si74–F104": 1.68, "O77–P103": 2.07, "F104–P103": 2.32, "Si74–O77": 1.8}, "angles_deg": {"P103–F104–Si74": 107, "O77–Si74–F104": 80, "F104–P103–O77": 61, "Si74–O77–P103": 113}, "bonded_neighbours_Å": {"Si74": "F100 1.58, F101 1.64, F104 1.68, O78 1.67, O77 1.80", "O77": "Si69 1.65, Si74 1.80, P103 2.07", "P103": "F106 1.56, F105 1.56, O77 2.07", "F104": "Si74 1.68"}, "bader_charges_e": {"Si74": 3.29, "O77": -1.52, "P103": 2.24, "F104": -0.82, "sum over the atoms from the gas": -0.13}, "gap_eV": {"r²SCAN+rVV10": 4.53, "HSE06-D3(BJ)": 5.71}, "dipole_e_Å": -0.53}, {"state": "the path's end", "is": "a minimum", "energy_eV": -0.3, "lengths_Å": {"Si74–F104": 1.57, "O77–P103": 1.62, "F104–P103": 4.1, "Si74–O77": 3.46}, "bonded_neighbours_Å": {"Si74": "F100 1.56, F101 1.57, F104 1.57, O78 1.60", "O77": "P103 1.62, Si69 1.64", "P103": "F105 1.58, F106 1.59, O77 1.62", "F104": "Si74 1.57"}, "bader_charges_e": {"Si74": 3.28, "O77": -1.57, "P103": 2.35, "F104": -0.83, "sum over the atoms from the gas": -0.09}, "gap_eV": {"r²SCAN+rVV10": 5.58, "HSE06-D3(BJ)": 6.44}, "dipole_e_Å": -0.36}]}, "structures": {"about": "Positions in Å of the reacting groups and the atoms that hold them, with the vacuum along +z. The minima and saddles are r²SCAN+rVV10's. The slab is periodic in its plane, so two bonded atoms may be printed a cell apart.", "the path's start": "Si69 6.32 -1.00 14.38; Si74 8.05 0.67 16.13; O77 6.91 0.37 15.03; O78 9.51 0.28 15.61; F100 7.76 -0.12 17.45; F101 8.00 2.20 16.49; P103 4.28 2.66 14.44; F104 5.19 2.84 15.71; F105 4.15 4.18 14.07; F106 2.90 2.55 15.23", "the saddle": "Si69 6.30 -0.98 14.41; Si74 7.97 1.10 16.05; O77 6.61 0.52 15.03; O78 8.98 0.12 15.15; F100 7.66 0.33 17.40; F101 9.19 2.12 16.46; P103 5.05 1.88 14.91; F104 6.96 2.44 16.12; F105 4.90 3.39 15.27; F106 4.52 1.34 16.26", "the path's end": "Si69 6.26 -0.85 14.39; Si74 9.21 0.89 17.02; O77 6.46 0.68 14.95; O78 9.55 0.21 15.62; F100 7.88 0.30 17.59; F101 10.36 0.62 18.05; P103 5.32 1.74 15.40; F104 9.07 2.45 16.90; F105 6.31 2.77 16.08; F106 4.86 1.04 16.76"}, "run_times": ["search for the lowest product with the learned potential PET-MAD and D3(BJ), 2 runs (102 to 106 atoms): 700 to 798 s each on 16 vCPUs (AMD EPYC).", "relaxations with the learned potential PET-MAD and D3(BJ) (102 atoms): 377 s on 8 vCPUs (AMD EPYC).", "search for the step's paths with the learned potential PET-MAD and D3(BJ) (106 atoms): 3,493 s on 16 vCPUs (AMD EPYC).", "starts for a second search with the learned potential PET-MAD and D3(BJ) (106 atoms): 404 s on 8 vCPUs (AMD EPYC).", "searches for saddles and their ends with a learned potential, and not DFT (106 atoms): 44 s on one shared H100.", "first guesses at the step's saddles with the learned potential PET-MAD and D3(BJ) (106 atoms): 431 s on 16 vCPUs (AMD EPYC).", "relaxations with a learned potential, and not DFT (106 atoms): 66 s on one shared H100.", "checks of the proposed structures with the learned potential PET-MAD and D3(BJ) (106 atoms): 43 s on 8 vCPUs (AMD EPYC).", "single points of a molecule or a capped cluster in HSE06-D3(BJ), ωB97M-V, r²SCAN+rVV10, in a triple-zeta basis, in PySCF, 5 runs (4 to 14 atoms): 40 to 127 s each on 8 vCPUs (AMD EPYC, Intel Xeon).", "CCSD(T) of a molecule or a capped cluster in a triple-zeta basis, with MP2 in a quadruple-zeta one, in PySCF, 2 runs (4 to 10 atoms): 28 to 88 s each on 8 vCPUs (AMD EPYC, Intel Xeon).", "CCSD(T) of a molecule or a capped cluster in a triple-zeta basis, with MP2 in a quadruple-zeta one, in PySCF, 3 runs (14 atoms): 905 to 1,308 s each on 16 vCPUs (AMD EPYC, Intel Xeon)."]}